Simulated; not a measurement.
{"material": "amorphous Lu₀.₆Sr₀.₄O₀.₇₉N₀.₃₄ on GaN", "family": "amorphous insulators on GaN and silicon carbide", "design": {"channel": "GaN", "host": "Lu", "guest": "Sr", "share": 0.4, "nitrogen": 0.3}, "what": "band alignment of amorphous Lu₀.₆Sr₀.₄O₀.₇₉N₀.₃₄ on GaN(0001)", "method": "The line-up is the mean of 10 stacks in r²SCAN, and the insulator's edges are the median of 6 vibrating cells in dielectric-dependent PBE0. All were quenched with the learned potential PET-MAD. The channel's edges are HSE06's, with spin–orbit coupling. The code is our DFT code, but for the channel's lattice and spin–orbit shift and the permittivity, which are VASP's. The interfaces are abrupt, with no interlayer. A stack has a gap if r²SCAN gives it over 0.3 eV at its one k-point. The others are averaged in, and the barriers are unsound if they are the majority. The optical permittivity is from r²SCAN in VASP.", "check_against_measurements": {"summary": "Barriers for holes were compared with 18 photoemission values from three groups, mostly of simple oxides on GaN. A change of insulator within one group's values was 0.63 eV off, against 1.03 eV for predicting no change, but among the metal oxides alone it was hardly better than predicting no change. Barriers for electrons failed the same check (1.6 eV off, no better than no change), and oxynitrides, the interface's own dipole and the other properties are unchecked.", "properties": {"barrier for holes": {"bar": "missed, with an error in a change of 0.63 eV, where 0.5 was allowed and predicting no change gives 1.03", "least_change_taken_as_resolved": "0.65 eV"}}, "failed": {"barrier for electrons": "an error in a change of 1.63 eV, against a bar of 0.50 and 1.60 for predicting no change"}}, "known_limit": "Against 12 measured cases on GaN and SiC, ten of this method's conduction edges were within about 0.8 eV, as often high as low. MgO's was about 3 eV too low, and that of an oxide of Al and Ti 1.5 eV too high. So a change in the barrier for electrons between insulators was no better than predicting none.", "caveats": ["By our own rule, a cell is partly crystallised if its cations' strongest Bragg peak is over half a perfect crystal's. Glassy ones have 0.15 to 0.4 of it, and some lie between.", "The hybrid's gaps of these glasses can miss those of real films by about 2 eV either way. Silica's is 9.9 eV against a measured 8.9 (Afanas'ev and Stesmans, 2000), and MgO's barriers on GaN are 2.3 eV for holes and 0.1 for electrons, against a measured 1.2 and 2.8 (Supardan and colleagues, 2019)."], "caution": "Some of these results are doubtful; see the notes after them.", "percent_of_stacks_with_a_gap": 80.0, "channel_gap_ev": 3.154, "values": {"electron_barrier_ev": 0.67, "hole_barrier_ev": -0.794, "insulator_gap_ev": 3.03, "density_g_cm3": 7.113, "optical_permittivity": 4.162}, "standard_errors_of_sampling": {"electron_barrier_ev": 0.098, "hole_barrier_ev": 0.079, "insulator_gap_ev": 0.081, "density_g_cm3": 0.027, "optical_permittivity": 0.032}, "partly_crystallised_but_counted_with_the_rest": {"stacks": "5 of 10", "cells_of_the_glass": "0 of 6"}, "definitions": "The barrier for holes is the channel's valence edge less the insulator's, and that for electrons is the insulator's conduction edge less the channel's. By our own rule, the glass's valence edge passes over one filled level for every 20 anions, which in oxides usually puts it 0.2 to 0.7 eV under the highest, and with nitrogen can put it further. Its conduction edge passes over up to as many empty levels that are spread over fewer than ten atoms.", "notes_on_the_results": {"caveats": ["Half or more of this design's stacks partly crystallised, so its mean barriers aren't those of a wholly amorphous insulator."]}, "run_times": ["r²SCAN and HSE06 on the channel's crystal in our DFT code (4 atoms): 11 s on 16 vCPUs (Intel Xeon).", "melt, quench and vibrations of the glass with PET-MAD, 6 runs (100 atoms): 1,639 to 1,878 s each on 4 vCPUs (AMD EPYC).", "r²SCAN relaxation of the glass in our DFT code, 6 runs (100 atoms): 464 to 709 s each on 16 vCPUs (AMD EPYC, Intel Xeon).", "levels of the glass in our DFT code, once with HSE06 and twice with dielectric-dependent PBE0, 6 runs (100 atoms): 553 to 1,160 s each on 16 vCPUs (AMD EPYC, Intel Xeon).", "melt and quench of the insulator on the channel with PET-MAD, 10 runs (282 atoms): 758 to 1,729 s each on 16 vCPUs (AMD EPYC, Intel Xeon).", "r²SCAN relaxation of the stack in our DFT code, 10 runs (372 atoms): 607 to 1,514 s each on 16 vCPUs (AMD EPYC, Intel Xeon)."]}